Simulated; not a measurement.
{"formula": "Sr3EuZr4O12", "space_group": "Pm", "property": "refractive index and optical absorption", "method": {"name": "r²SCAN by independent particles, moved to HSE06's gap, without excitons, local fields, phonons or spin–orbit coupling", "program": "dft", "known_error": "We have no test on magnets, and in our tests on 54 other crystals with direct gaps over 1.2 eV, it missed the refractive index measured below the gap by 3% on average."}, "notes": ["The onsets share the error of HSE06's gap. In our tests on three rock-salt chalcogenides of divalent europium, HSE06's gap was 1 to 1.5 eV narrower than the measured one, and we have no test on its other compounds.", "The remaining notes are on the crystal's structure and ground state.", "r²SCAN can make the volume of a compound of divalent Eu 5% too small.", "r²SCAN puts europium's filled 4f states too high, so the real gap may be much wider than r²SCAN's.", "r²SCAN can choose the wrong magnetic order, or give one to a crystal that really has none."], "caution": "Some of these results are doubtful; see the notes after them.", "structure": {"cell": {"a": 5.782, "b": 8.197, "c": 5.841, "beta": 90.01}, "sites": [["Sr", "1a", 0, 0, 0], ["Sr", "1a", 0.4857, 0, 0.4982], ["Sr", "1b", 0.5003, 0.5, 0.5637], ["Eu", "1b", 0.9828, 0.5, 0.0706], ["Zr", "2c", 0.4921, 0.2506, 0.0309], ["Zr", "2c", 0.9938, 0.2505, 0.5319], ["O", "1a", 0.5687, 0, 0.0486], ["O", "1a", 0.917, 0, 0.5516], ["O", "1b", 0.0702, 0.5, 0.5074], ["O", "1b", 0.4103, 0.5, 0.0118], ["O", "2c", 0.2075, 0.2094, 0.2451], ["O", "2c", 0.2814, 0.2103, 0.7432], ["O", "2c", 0.7084, 0.2914, 0.3152], ["O", "2c", 0.781, 0.2934, 0.8181]], "relaxed_in": "r²SCAN", "starting_structure": "a guess, made by putting other elements into another crystal's structure, and relaxing or resizing it with learned potentials"}, "values": {"refractive_index_at_long_wavelengths": 2.04, "electronic_permittivity": 4.18, "refractive_index_at_589_nm": 2.31, "refractive_index_at_589_nm_by_polarisation": {"along b": 2.29, "at 10° from a": 2.29, "at 10° from c": 2.35}, "birefringence_at_long_wavelengths": 0.01, "birefringence_at_589_nm": 0.063, "abbe_number": null, "onset_of_direct_absorption_at_1_per_μm_eV": 2.07, "onset_above_band_gap_eV": 0.11, "onset_of_direct_absorption_at_10_per_μm_eV": 6.27, "direct_absorption_at_589_nm_per_μm": 2.0, "efficiency_of_an_ideal_solar_cell_0.5_μm_thick_by_direct_absorption_percent": 20.2}, "ground_state": {"method": "r²SCAN", "program": "dft", "energy_above_hull_meV_per_atom": 1, "magnetic_order": "ferromagnetic", "kind_of_order_is_decided_in_this_method": false}, "notes_on_the_results": {"notes": ["Every transition is moved up by 1.52 eV, which makes the least direct gap 1.99 eV, as in HSE06. The band gap in HSE06 is 1.96 eV, and without a phonon or the flip of a spin nothing is absorbed between the two.", "The transition across r²SCAN's least direct gap, at Γ, is weak: its Kane energy 2|p|²/m is 0.04 eV, as a mean over polarisations. Several states lie at each end, and the Kane energy is summed over those at one end. No transition at that point up to 3.0 eV higher has a mean Kane energy of 1 eV.", "The polarisations' onsets lie close together: their spread, from where one reaches 1 per μm to where all do, is 0.03 eV.", "Up to 9 eV, the mean ε₂, smoothed by 0.1 eV, has peaks of 1.1 at 2.4 eV and 6.2 at 8.4 eV.", "Light of 589 nm lies above the direct gap, so the index there is the real part of a complex one, which we haven't tested and which can change fast with the wavelength. The mean index doesn't rise from 656 nm to 486, where it is 2.17 and 2.08, so it has no Abbe number.", "Sunlight (AM1.5G) offers 15.5 mA/cm² above the band gap of 1.96 eV, of which a film 500 nm thick on a mirror, with no reflection at its front, absorbs 13.3. With only the radiative loss of a perfect absorber with that gap, a film's efficiency would be 20.2%. That is as uncertain as the absorption near the edge.", "The shift exceeds the gap that it corrects, so the strength of the absorption near the edge is uncertain. Where that absorption is strong, the index is uncertain too, even at long wavelengths. In a magnet one shift for all transitions is crude, and those within an ion's own shell, which colour many such crystals, are missing. r²SCAN misplaces the f levels of Eu, so the transitions from or to them are unreliable.", "The remaining notes are on the crystal's structure and ground state.", "The magnetic order is undecided, since the lowest states are too close to rank with confidence."]}, "run_times": {"this_property": ["HSE06 single point with band energies (20 atoms, 24 k-points, bands at 8 k-points, spin-polarised): 1.7 min on 16 vCPUs (Intel Xeon).", "r²SCAN single point with independent-particle optics (20 atoms, 160 k-points, 80-point k-mesh for the optics, 194 bands, k·p interpolation between the k-points, spin-polarised): 1.8 min on 16 vCPUs (Intel Xeon).", "r²SCAN single point with independent-particle optics (20 atoms, 160 k-points, 1 k-point for the optics, 71 empty bands, spin-polarised): 2.7 min on 16 vCPUs (Intel Xeon).", "Together these used 99 vCPU-minutes."]}}